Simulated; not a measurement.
{"formula": "BaNdAgS3", "space_group": "Cmcm", "property": "electric field gradients and quadrupole couplings", "method": {"name": "r²SCAN+rVV10", "program": "our DFT code", "known_error": "In our tests on 74 crystals, 83 quadrupole couplings of various elements lay typically 10% from the measured ones, and within 25% four times in five, though small ones can be far off."}, "notes": ["The gradients are for atoms at rest. Vzz is the tensor's principal value of largest size. A coupling is the size of eQVzz/h, for the isotope's tabulated quadrupole moment Q (Stone, IAEA, INDC(NDS)-0833, 2021). A site's number counts its element's sites in the structure's order.", "Any hyperfine field from the 4f moments of Nd is left out.", "The remaining notes are on the crystal's structure and ground state.", "Nd is calculated as trivalent, with its 4f electrons held in the core, so their moment and levels are left out. Its PAW file is pslibrary's, regenerated with an added f projector that was set by agreement with VASP.", "r²SCAN+rVV10 puts Cu's and Ag's filled d levels too high, so such a compound's gap is typically 0.6 to 1.1 eV too narrow, and can close."], "caution": "Some of these results are doubtful; see the notes after them.", "structure": {"cell": {"a": 4.183, "b": 13.701, "c": 10.534}, "sites": [["Ag", "4c", 0, 0.4708, 0.25], ["Ba", "4c", 0, 0.747, 0.25], ["Nd", "4a", 0, 0, 0], ["S", "4c", 0, 0.0792, 0.25], ["S", "8f", 0, 0.3623, 0.0572]], "relaxed_in": "r²SCAN+rVV10", "starting_structure": "a calculated one from the Open Quantum Materials Database"}, "values": {"sites": {"Ag": {"Vzz_1e21_V_per_m2": 2.9, "asymmetry": 0.9}, "Ba": {"Vzz_1e21_V_per_m2": -1.72, "asymmetry": 0.58, "isotope": "137Ba", "quadrupole_coupling_size_MHz": 9.82, "highest_NQR_line_MHz": 5.18}, "Nd": {"Vzz_1e21_V_per_m2": null}, "S1": {"Vzz_1e21_V_per_m2": -4.76, "asymmetry": 0.62, "Vzz_axis": "along c", "isotope": "33S", "quadrupole_coupling_size_MHz": 7.99, "highest_NQR_line_MHz": 4.24}, "S2": {"Vzz_1e21_V_per_m2": 5.49, "asymmetry": 0.06, "Vzz_axis": "towards a neighbouring Ag", "isotope": "33S", "quadrupole_coupling_size_MHz": 9.22, "highest_NQR_line_MHz": 4.61}}}, "ground_state": {"method": "r²SCAN+rVV10", "program": "our DFT code", "energy_above_hull_meV_per_atom": 0, "magnetic_order_without_4f_moments": "none"}, "notes_on_the_results": {"notes": ["In 10²¹ V/m², Vzz comes out as +4.22 (asymmetry 0.19) at Nd. That isn't given as a value, since the 4f electrons are frozen as a round shell, which leaves out their own gradient.", "By Löwdin's projections, S1's p orbital along the axis of Vzz holds 1.64 electrons, and the two across it 1.60 each on average; S2's p orbital along the axis of Vzz holds 1.57 electrons, and the two across it 1.63 each on average. These counts move charge from anions to cations, so they compare only between sites with like neighbours, and to about 0.03 electron. In our tests an imbalance of under 0.2 electron followed the gradient poorly.", "Where the asymmetry is near 1, Vzz's sign and axis say little.", "The remaining notes are on the crystal's structure and ground state.", "Learned potentials relaxed some other structures of this formula and put them higher, and DFT didn't calculate them, so one may still be lower."]}, "run_times": {"this_property": ["Our DFT code, r²SCAN+rVV10 single point with electric field gradients (12 atoms, 144 k-points): 36 s on 4 vCPUs (Intel Xeon).", "Our DFT code, r²SCAN+rVV10 single point (12 atoms, 144 k-points): 37 s on 4 vCPUs (Intel Xeon).", "Together these used 4.9 vCPU-minutes."]}}